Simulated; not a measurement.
{"formula": "La2WO6", "space_group": "Pmn2_1", "property": "orbital make-up of the electronic states", "method": {"name": "r²SCAN, with Löwdin's projections of the states", "program": "our DFT code", "known_error": "In our tests on 61 crystals, our DFT code and VASP agreed within 0.05 eV on a centre and 1 point on a share nine times in ten, but another choice of orbitals often changes a share by 10 to 60% of itself, and typically moves a centre by 0.1 eV, or by 0.3 for an early metal's d and 0.7 for a metal's p."}, "notes": ["Our DFT code projects the states on free atoms' orbitals, made orthogonal by Löwdin's method, and our own script averages over energy, so counts and shares are approximate.", "A shell's centre is the mean energy of the middle 80% of its filled states, over all its element's atoms, and its marks are the means around their 10% and 90% points. Its count includes its share of the bonds, so a formally empty shell has one too.", "What a shell has below the lowest energy that is counted, as in the 2s bands of N, O and F, is left out, so its count can be short.", "Energies are from the valence-band top, and states are counted down to −12 eV. A shell may have gaps between its marks, so its centre is a mean and needn't be a level. Weight in a distant band can pull a mark far out, and the centre too.", "The shares of the highest filled and the lowest empty state are means over any states that are degenerate with them. Those within 0.3 eV can differ, since a flatter band nearby can outweigh that state.", "The rest of the states lies in shells that aren't named, such as most elements' outer s, or in no orbital, as between the atoms. Most metals' empty p shells aren't projected on, so their neighbours' counts and shares take in part of that weight.", "The d shell of La is wide enough to take in part of the neighbours' states, so its weight in the filled states can be too high.", "The f shell of La is empty in the free atom, so its count is mixed in from other states, and its weight in the filled states depends much on the projection.", "r²SCAN puts the empty f levels of La too low, so their share of the lowest empty states can be too high.", "These states are calculated without spin–orbit coupling, which would split W 5d.", "The remaining notes are on the crystal's structure and ground state.", "A real form can lie above another if it is made at high pressure or temperature. DFT can also misrank two forms, as r²SCAN puts rutile above anatase, and hcp Co above bcc.", "In a wide-gap oxide of Ti, V, Nb, Ta, Mo or W, the gap in r²SCAN is typically 0 to 15% below the measured edge of absorption, by our tests."], "structure": {"cell": {"a": 16.581, "b": 8.89, "c": 5.529}, "sites": [["La", "2a", 0, 0.0373, 0], ["La", "2a", 0, 0.7108, 0.4158], ["La", "4b", 0.1599, 0.006, 0.5064], ["La", "4b", 0.1811, 0.3411, 0.0369], ["W", "2a", 0, 0.2493, 0.5204], ["W", "4b", 0.1681, 0.7298, 0.9888], ["O", "2a", 0, 0.0076, 0.5413], ["O", "2a", 0, 0.4483, 0.537], ["O", "4b", 0.0793, 0.2118, 0.2741], ["O", "4b", 0.0837, 0.2141, 0.7564], ["O", "4b", 0.0957, 0.8741, 0.1698], ["O", "4b", 0.0996, 0.7709, 0.728], ["O", "4b", 0.1108, 0.5828, 0.1492], ["O", "4b", 0.2297, 0.572, 0.8593], ["O", "4b", 0.2416, 0.7979, 0.2308], ["O", "4b", 0.245, 0.8607, 0.7697]], "relaxed_in": "r²SCAN", "starting_structure": "a measured one from the Crystallography Open Database"}, "values": {"filled_shells": {"La 5d": {"electrons_per_atom": 1.1, "centre_eV": -2.63, "lower_mark_eV": -4.4, "upper_mark_eV": -0.8}, "La 4f": {"electrons_per_atom": 0.2, "centre_eV": -1.56, "lower_mark_eV": -3.8, "upper_mark_eV": -0.4}, "W 5d": {"electrons_per_atom": 3.0, "centre_eV": -4.11, "lower_mark_eV": -4.6, "upper_mark_eV": -3.3}, "O 2p": {"electrons_per_atom": 4.8, "centre_eV": -2.07, "lower_mark_eV": -4.3, "upper_mark_eV": -0.5}}, "shares_within_0.3_eV_of_the_valence_band_top_percent": {"O 2p": 91, "La 5d": 3, "La 4f": 2, "W 5d": 1, "the rest": 3}, "shares_within_0.3_eV_of_the_conduction_band_bottom_percent": {"W 5d": 60, "O 2p": 19, "La 5d": 14, "La 4f": 4, "the rest": 3}, "shares_of_the_highest_filled_state_percent": {"O 2p": 92, "La 5d": 3, "La 4f": 2, "the rest": 3}, "shares_of_the_lowest_empty_state_percent": {"W 5d": 61, "La 5d": 19, "O 2p": 14, "La 4f": 3, "the rest": 3}}, "ground_state": {"method": "r²SCAN", "program": "our DFT code", "energy_above_hull_meV_per_atom": 7, "magnetic_order": "none"}, "notes_on_the_results": {"notes": ["The remaining notes are on the crystal's structure and ground state.", "The crystal lies 7 meV per atom above another structure of this formula, one from the Materials Project in space group P2_12_12_1."]}, "run_times": {"this_property": ["Our DFT code, r²SCAN single point with density of states (54 atoms, 45 k-points, 280-point k-mesh for the density of states): 6.4 min on 16 vCPUs (AMD EPYC)."]}}